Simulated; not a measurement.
{"formula": "Cs5I3Br2", "space_group": "C2/m", "property": "band gap", "method": {"name": "HSE06, without phonons or spin–orbit coupling, but for the values that name the coupling", "program": "dft"}, "notes": ["The change that spin–orbit coupling makes to the gap is from HSE06 made self-consistent with it."], "values": {"band_gap_eV": 4.96, "gap_type": "direct", "valence_top_at": "Γ", "conduction_bottom_at": "Γ", "least_direct_gap_eV": 4.96, "band_gap_with_spin_orbit_eV": 4.63, "least_direct_gap_with_spin_orbit_eV": 4.63}, "structure": {"cell": {"a": 17.534, "b": 5.305, "c": 12.946, "beta": 119.46}, "sites": [["Cs", "2a", 0, 0, 0], ["Cs", "4i", 0.1949, 0, 0.8166], ["Cs", "4i", 0.4036, 0, 0.6122], ["I", "2c", 0, 0, 0.5], ["I", "4i", 0.2085, 0, 0.2973], ["Br", "4i", 0.4027, 0, 0.0937]], "relaxed_in": "r²SCAN+rVV10", "starting_structure": "a calculated one from the Alexandria database"}, "ground_state": {"method": "r²SCAN+rVV10", "program": "dft", "energy_above_hull_meV_per_atom": 46, "band_gap_eV": 4.39, "band_gap_with_spin_orbit_eV": 4.09, "magnetic_order": "none"}, "notes_on_the_results": {"on_the_method": {"known_error": "In our tests on ten ionic halides to which it gave 4 to 6 eV, HSE06 was 1.1 to 2.6 eV narrower than the measured band gap."}}, "run_times": {"this_property": ["HSE06 single point with band energies (10 atoms, 16 k-points, bands at 4 k-points): 19 s on 16 vCPUs (Intel Xeon).", "HSE06 single point (10 atoms, 10 k-points): 11 s on 16 vCPUs (Intel Xeon).", "HSE06+SOC single point (10 atoms, 10 k-points): 90 s on 16 vCPUs (Intel Xeon).", "Together these used 32 vCPU-minutes."]}}